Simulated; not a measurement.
{"material": "ZrO2 with Al on 6.25% of the cation sites and compensating vacancies on 1.56% of the O sites, as a (001) film at 0% biaxial strain", "series": ["Fluorite oxides with 2 Al on cation sites and 1 anion vacancy, in a cell of 32 formula units, as a (001) film at 0% strain: the host changes", "ZrO2 with 2 X on cation sites and 1 anion vacancy, in a cell of 32 formula units, as a (001) film at 0% strain: the element X changes", "ZrO2 with 2n Al on cation sites and n anion vacancies, in a cell of 32 formula units, as a (001) film at 0% strain: the number n changes", "ZrO2 with 2 Al on cation sites and 1 anion vacancy, in a cell of 32 formula units, as a (001) film: the strain changes"], "method": "Plane-wave PAW DFT in our DFT code, with static nuclei, in a neutral periodic cell of 32 formula units, Zr30Al2O63. Structures were searched with the learned potential PET-MAD, which also proposed the steps, and relaxed on r²SCAN+rVV10's forces at the k-point (¼, ¼, ¼). Values in r²SCAN, PBEsol and LDA are each relaxed again in that functional, on its own lattice, and HSE06's are single points on the r²SCAN+rVV10 structures. Energies, gaps and charges are taken on four k-points that include Γ, after a search for lower electronic states, which also tries spin in the main method, and in the others if the gap is narrow. A gap is between the last filled and the first empty level there, a defect's included. The smooth cutoff is centred at 570 eV, or 510 eV in HSE06. The film is a bulk cell with no surfaces, whose plane is held at this strain from the same composition's stress-free polar phase (positive is tensile). It can stretch and shear out of that plane. The polar phase's long axis is a, its polar and spacer layers alternate along b, and its polar axis is c. Space groups are those of the pure oxides. The starting state was tested for a plateau by relaxing its atoms further, towards 0.001 eV/Å, and then its cell if they moved, and any fall of over 0.5 meV per formula unit was kept. The reversed states and any minimum on a route weren't tested so. The cations are in one fixed quasi-random arrangement. VASP 6.6.1 repeated the r²SCAN+rVV10 points at (¼, ¼, ¼) and 600 eV. Coordinations are Hoppe's effective ones, with their weighted bond lengths. The dopants' and vacancies' sites aren't searched again in the reversed state, so it can differ in energy. Uniform reversal is a climbing elastic band on which the rows of anions along c are held in step, as is the ions' net shift along a and b. The atoms are otherwise free. A barrier is its top over the starting state. That top wasn't tested for a second unstable direction, so a lower way may lie beside it. The polarisation is half the charge that a reversal moves along c, by Berry phases. Those phases, and the images' and the reversed state's energies, are at (¼, ¼, ¼). The steepest slope is the field along c at which the band's own path would run downhill throughout. Nothing is relaxed in a field, so it only estimates the intrinsic coercive field. Real films switch by nuclei and moving walls, at lower fields. The free path holds no atoms, and its barrier depends on the cell's size. It was searched with PET-MAD, on which its way between the saddles rests. The other methods have only the saddle that is highest in the main one.", "known_errors": ["The checks against measurements give mean differences, for r²SCAN+rVV10 unless another method is named. Our marks were set beforehand. A value's is in brackets, and changes between compositions or stresses have to be within 50% of their size, with 80% going the right way.", "The polarisation by the tetragonal route, against spontaneous ones inferred from Y-doped HfO2 films: 12% off on 3 values (mark 20%). This met our marks.", "That polarisation, against √3 times the remanent one of (111) HfO2 films with Ce, Y or Zr: 2.1 times as large on 5 values (mark 20%); the changes are 46% off; 2 of 2 go the right way. This missed our marks. A remanent value counts only the part of a film that is polar and switches.", "The steepest slope of a uniform reversal's energy against its polarisation, on the route where it's least, against the coercive fields along c of (111) HfO2 films with Ce, Y or Zr: 7.7 times as large on 5 values (mark 50%). This missed our marks. Films switch by nuclei and moving walls.", "Barriers have no measured values. Other dopants weren't checked, nor the effects of vacancies or strain.", "VASP's r²SCAN+rVV10 differs by 4% on 22 barriers (of 74 meV per formula unit on average).", "In undoped crystals, on 24 barriers (of 106 meV per formula unit on average), the differences from the RPA are 5% for r²SCAN+rVV10, 7% for r²SCAN, 5% for PBEsol, 9% for LDA and 12% for HSE06.", "The free path is searched twice, the second time harder, and the lower sound one is kept. ", "Our DFT code warns that the Berry phases' mesh is coarse, but 2×2×4 k-points changed 15 polarisations by 0.3% at most.", "Another quasi-random arrangement of the dopants changed 48 uniform barriers by 11% on average, and 37 meV per formula unit at most."], "doubts": ["Some of these results are doubtful; see the notes after them."], "starting_state": {"r²SCAN+rVV10": {"a_b_c_A": [5.257, 5.044, 5.07], "angles_deg": [90.5, 90.2, 90.0], "volume_per_cation_site_A3": 33.6, "by_element": {"Al": {"coordination": 5.0, "bond_A": 1.894, "bader_charge_e": 2.59}, "Zr": {"coordination": 6.5, "bond_A": 2.137, "bader_charge_e": 2.69}, "O": {"coordination": 3.2, "bond_A": 2.118, "bader_charge_e": -1.36}}, "mean_anion_shifts_from_fluorite_A": {"tetragonal_along_a": 0.353, "polar_along_c": 0.223, "antipolar_along_c": 0.232}, "mean_stress_in_the_plane_GPa": 0.0}, "gap_eV": {"r²SCAN+rVV10": 4.04, "HSE06": 5.15}}, "uniform_reversal": {"by the tetragonal structure": {"motion": "The threefold oxygens go back through their fluorite sites, and the same layers end polar.", "no_band_to_a_reversed_state": "In r²SCAN+rVV10 the reversed state relaxed to a structure nearer to the tetragonal phase. It ended 0.19 Å rms from the pure tetragonal phase, with 0 atoms over 0.7 Å from its sites, and 6% of the way to the antipolar phase.", "barrier_to_the_tetragonal_phase_meV_per_formula_unit": {"r²SCAN+rVV10": 12.1, "HSE06": 11.8, "r²SCAN+rVV10 in VASP": 12.3}, "r²SCAN+rVV10": {"tetragonal_minimum": "yes", "anions'_mean_travel_against_the_cations_A": 0.207, "effective_charge_of_an_anion_over_that_travel_e": -1.97, "images": {"charge_switched_uC_per_cm2": [0.0, 6.0, 12.2, 19.2, 25.0, 32.0, 38.2], "energy_meV_per_formula_unit": [0.0, 3.1, 9.0, 12.2, 9.9, 3.4, -0.2], "largest_force_left_eV_per_A": 0.03}}, "top": {"r²SCAN+rVV10": {"a_b_c_A": [5.257, 5.044, 5.075], "angles_deg": [89.9, 89.1, 90.0], "volume_per_cation_site_A3": 33.63, "by_element": {"Al": {"coordination": 4.1, "bond_A": 1.837, "bader_charge_e": 2.59}, "Zr": {"coordination": 6.2, "bond_A": 2.13, "bader_charge_e": 2.69}, "O": {"coordination": 3.1, "bond_A": 2.106, "bader_charge_e": -1.36}}, "mean_anion_shifts_from_fluorite_A": {"tetragonal_along_a": 0.326, "polar_along_c": 0.115, "antipolar_along_c": 0.11}, "mean_stress_in_the_plane_GPa": -0.2}, "gap_eV": {"r²SCAN+rVV10": 4.15, "HSE06": 5.28}}}, "with the layers changing roles": {"motion": "The spacer layers turn polar as the polar ones turn into spacers. Halfway is the Pbcn structure, or the tetragonal one where the antipolar shift vanishes.", "barrier_meV_per_formula_unit": {"r²SCAN+rVV10": 23.2, "r²SCAN": 21.3, "PBEsol": 24.1, "HSE06": 21.0, "r²SCAN+rVV10 in VASP": 23.4}, "polarisation_uC_per_cm2": {"r²SCAN+rVV10": 39.0, "r²SCAN": 37.1, "PBEsol": 41.2}, "steepest_slope_as_a_field_there_and_back_MV_per_cm": {"r²SCAN+rVV10": [4.8, 3.1], "r²SCAN": [4.7, 2.5], "PBEsol": [5.3, 2.9]}, "reversed_state's_energy_meV_per_formula_unit": {"r²SCAN+rVV10": 20.5, "r²SCAN": 18.2, "PBEsol": 20.1}, "antipolar_shift_near_halfway_A": {"r²SCAN+rVV10": 0.03, "r²SCAN": 0.02, "PBEsol": 0.02}, "r²SCAN+rVV10": {"anions'_mean_travel_against_the_cations_A": 0.42, "effective_charge_of_an_anion_over_that_travel_e": -1.98, "images": {"charge_switched_uC_per_cm2": [0.0, 3.6, 7.1, 10.9, 14.8, 19.0, 23.3, 27.6, 31.3, 35.0, 40.4, 46.0, 51.3, 56.4, 61.2, 65.8, 69.9, 73.9, 78.0], "energy_meV_per_formula_unit": [0.0, 1.4, 3.9, 7.8, 11.5, 14.4, 15.6, 14.8, 12.7, 10.4, 10.8, 13.6, 17.4, 20.8, 22.9, 23.4, 22.7, 21.3, 20.5], "largest_force_left_eV_per_A": 0.08}}, "top": {"r²SCAN+rVV10": {"a_b_c_A": [5.257, 5.044, 5.079], "angles_deg": [90.1, 88.0, 90.0], "volume_per_cation_site_A3": 33.65, "by_element": {"Al": {"coordination": 4.9, "bond_A": 1.892, "bader_charge_e": 2.59}, "Zr": {"coordination": 6.3, "bond_A": 2.128, "bader_charge_e": 2.69}, "O": {"coordination": 3.1, "bond_A": 2.108, "bader_charge_e": -1.36}}, "mean_anion_shifts_from_fluorite_A": {"tetragonal_along_a": 0.333, "polar_along_c": -0.128, "antipolar_along_c": 0.134}, "mean_stress_in_the_plane_GPa": -0.8}, "gap_eV": {"r²SCAN+rVV10": 4.0, "HSE06": 5.11}}}, "across the cation planes": {"motion": "The threefold oxygens go on through a plane of cations, by the Pbcm structure. That moves charge the opposite way to the other two routes.", "barrier_meV_per_formula_unit": {"r²SCAN+rVV10": 132.0, "r²SCAN": 146.6, "PBEsol": 131.5, "LDA": 126.3, "HSE06": 165.5, "r²SCAN+rVV10 in VASP": 132.4}, "polarisation_uC_per_cm2": {"r²SCAN+rVV10": 73.6, "r²SCAN": 75.0, "PBEsol": 72.1, "LDA": 71.9}, "steepest_slope_as_a_field_there_and_back_MV_per_cm": {"r²SCAN+rVV10": [16.4, 12.4], "r²SCAN": [17.2, 13.4], "PBEsol": [16.4, 13.0], "LDA": [17.1, 13.7]}, "reversed_state's_energy_meV_per_formula_unit": {"r²SCAN+rVV10": 16.0, "r²SCAN": 15.3, "PBEsol": 13.7, "LDA": 15.1}, "r²SCAN+rVV10": {"anions'_mean_travel_against_the_cations_A": 0.78, "effective_charge_of_an_anion_over_that_travel_e": -2.01, "images": {"charge_switched_uC_per_cm2": [0.0, 8.4, 18.9, 33.4, 52.0, 76.4, 93.2, 111.4, 126.8, 139.3, 147.2], "energy_meV_per_formula_unit": [0.0, 6.8, 33.8, 78.9, 113.2, 132.0, 121.9, 91.3, 53.2, 24.3, 16.0], "largest_force_left_eV_per_A": 0.04}}, "top": {"r²SCAN+rVV10": {"a_b_c_A": [5.257, 5.044, 4.967], "angles_deg": [89.6, 90.0, 90.0], "volume_per_cation_site_A3": 32.92, "by_element": {"Al": {"coordination": 5.2, "bond_A": 1.927, "bader_charge_e": 2.59}, "Zr": {"coordination": 6.3, "bond_A": 2.137, "bader_charge_e": 2.67}, "O": {"coordination": 3.1, "bond_A": 2.108, "bader_charge_e": -1.35}}, "mean_anion_shifts_from_fluorite_A": {"tetragonal_along_a": 0.366, "polar_along_c": 0.616, "antipolar_along_c": 0.616}, "mean_stress_in_the_plane_GPa": 2.6}, "gap_eV": {"r²SCAN+rVV10": 3.75, "HSE06": 4.88}}}}, "easiest_uniform_route": {"r²SCAN+rVV10": "with the layers changing roles", "r²SCAN": "with the layers changing roles", "PBEsol": "with the layers changing roles", "HSE06": "with the layers changing roles", "r²SCAN+rVV10 in VASP": "with the layers changing roles"}, "lowest_free_path_found": {"search": "PET-MAD relaxed 8 paths, towards 2 reversed states. The one that was kept, by its r²SCAN+rVV10 top, began as the route with the layers changing roles, taken as a moving front. It has 2 high summits in PET-MAD, of which r²SCAN+rVV10 refined 1.", "barrier_meV_per_formula_unit": {"r²SCAN+rVV10": 20.8, "r²SCAN": 19.0, "PBEsol": 20.8, "LDA": 22.3, "HSE06": 18.6, "r²SCAN+rVV10 in VASP": 20.9}, "r²SCAN+rVV10": {"barrier_eV_per_cell": 0.67, "barrier_over_the_lowest_uniform_one": 0.9, "rows_of_oxygen_at_the_top": {"under a fifth of the way": 0, "on their way": 3, "over four fifths of the way": 13}}, "top": {"r²SCAN+rVV10": {"a_b_c_A": [5.257, 5.044, 5.081], "angles_deg": [90.2, 88.2, 90.0], "volume_per_cation_site_A3": 33.66, "by_element": {"Al": {"coordination": 5.0, "bond_A": 1.893, "bader_charge_e": 2.59}, "Zr": {"coordination": 6.3, "bond_A": 2.13, "bader_charge_e": 2.69}, "O": {"coordination": 3.1, "bond_A": 2.111, "bader_charge_e": -1.36}}, "mean_anion_shifts_from_fluorite_A": {"tetragonal_along_a": 0.34, "polar_along_c": -0.149, "antipolar_along_c": 0.159}, "mean_stress_in_the_plane_GPa": -0.6}, "gap_eV": {"r²SCAN+rVV10": 3.97, "HSE06": 5.07}}}, "changes": {"from": "ZrO2 with Al on 6.25% of the cation sites and compensating vacancies on 1.56% of the O sites, stress-free", "the barrier to uniform reversal with the layers changing roles, in meV per formula unit": {"r²SCAN+rVV10": -3.2, "r²SCAN": -3.4, "PBEsol": -3.6, "HSE06": -4.0, "methods_agree_on_the_sign": "yes among these, but there is no value in LDA", "note": "The other case's record lists a doubt on this."}, "the barrier to uniform reversal across the cation planes, in meV per formula unit": {"r²SCAN+rVV10": 5.4, "r²SCAN": 6.9, "PBEsol": 5.0, "LDA": 4.2, "HSE06": 7.5, "methods_agree_on_the_sign": "yes"}, "the barrier on the lowest free path found, in meV per formula unit": {"r²SCAN+rVV10": -3.1, "r²SCAN": -3.1, "PBEsol": -3.6, "LDA": -4.1, "HSE06": -3.5, "methods_agree_on_the_sign": "yes"}, "the polarisation that reverses across the cation planes, in μC/cm²": {"r²SCAN+rVV10": -0.2, "r²SCAN": -0.2, "PBEsol": -0.1, "LDA": -0.4, "methods_agree_on_the_sign": "too close to tell"}}, "r²SCAN+rVV10_structure_at_the_top_with_the_layers_changing_roles": {"cell_A": [[10.513, 0.0, 0.0], [0.0, 10.088, 0.0], [0.352, -0.018, 10.152]], "fractional_positions": {"Al": "0.9892 0.9871 0.0139; 0.2195 0.5114 0.2730", "Zr": "0.0117 0.9883 0.5267; 0.9965 0.2367 0.2562; 0.9982 0.2325 0.7754; 0.0059 0.4913 0.0214; 0.0137 0.4865 0.5185; 0.9973 0.7534 0.2590; 0.9808 0.7435 0.7613; 0.2435 0.0118 0.2738; 0.2572 0.0189 0.7621; 0.2617 0.2784 0.0455; 0.2584 0.2649 0.5229; 0.2367 0.5000 0.7742; 0.2611 0.7554 0.0324; 0.2595 0.7449 0.5115; 0.5054 0.9945 0.0299; 0.5051 0.9899 0.5249; 0.4991 0.2517 0.2802; 0.4845 0.2581 0.7862; 0.5117 0.4960 0.0333; 0.5143 0.4897 0.5291; 0.4923 0.7437 0.2741; 0.4824 0.7528 0.7750; 0.7422 0.9920 0.2732; 0.7349 0.9951 0.7689; 0.7603 0.2499 0.0228; 0.7647 0.2514 0.5227; 0.7489 0.4949 0.2711; 0.7388 0.4888 0.7714; 0.7589 0.7580 0.0232; 0.7590 0.7512 0.5199", "O": "0.1611 0.1406 0.1513; 0.0881 0.1185 0.3887; 0.1555 0.1222 0.6339; 0.0813 0.0716 0.8790; 0.1055 0.3853 0.1566; 0.1694 0.3869 0.4001; 0.1053 0.3660 0.6522; 0.1440 0.3658 0.9030; 0.1646 0.6221 0.1388; 0.0830 0.6141 0.3716; 0.1605 0.6096 0.6243; 0.0834 0.6249 0.8809; 0.1005 0.8780 0.0996; 0.1484 0.8678 0.3862; 0.1086 0.8696 0.6613; 0.4116 0.1501 0.1284; 0.3419 0.1273 0.3904; 0.4062 0.1278 0.6445; 0.3255 0.1579 0.8844; 0.3519 0.4093 0.1704; 0.4152 0.3597 0.4211; 0.3559 0.3814 0.6595; 0.3920 0.3954 0.9101; 0.4213 0.6606 0.1048; 0.3295 0.6260 0.3607; 0.4132 0.6382 0.6202; 0.3219 0.6530 0.8674; 0.3539 0.8934 0.1491; 0.3998 0.8708 0.3980; 0.3531 0.8795 0.6413; 0.3783 0.8941 0.8957; 0.6627 0.1044 0.1209; 0.5859 0.1023 0.3722; 0.6647 0.0994 0.6147; 0.5765 0.1038 0.8711; 0.6095 0.3631 0.1504; 0.6581 0.3631 0.3977; 0.6071 0.3562 0.6510; 0.6422 0.3609 0.9014; 0.6663 0.6056 0.1193; 0.5845 0.5993 0.3685; 0.6700 0.5982 0.6146; 0.5734 0.6000 0.8625; 0.6053 0.8640 0.1475; 0.6466 0.8599 0.3961; 0.6029 0.8590 0.6464; 0.6384 0.8623 0.8973; 0.9198 0.1269 0.1045; 0.8366 0.1406 0.3622; 0.9128 0.1330 0.6223; 0.8280 0.1418 0.8624; 0.8593 0.3736 0.1443; 0.9082 0.3790 0.3910; 0.8582 0.3790 0.6445; 0.8982 0.3794 0.8941; 0.9117 0.6367 0.1185; 0.8353 0.6458 0.3619; 0.9131 0.6370 0.6127; 0.8263 0.6396 0.8659; 0.8557 0.8792 0.1469; 0.9012 0.8846 0.3948; 0.8540 0.8777 0.6464; 0.9021 0.8808 0.9005"}}, "notes_on_the_results": {"doubts": ["In LDA, the reversed state of the route with the layers changing roles relaxed to a structure nearer to the tetragonal phase. It ended 0.17 Å rms from the pure tetragonal phase, with 0 atoms over 0.7 Å from its sites, and 8% of the way to the antipolar phase."]}, "run_times": ["tighter r²SCAN+rVV10 relaxations of the phases in our DFT code, 6 runs (95 atoms): 39 to 118 s each on 8 vCPUs (AMD EPYC, Intel Xeon).", "one route's r²SCAN+rVV10 relaxations and elastic bands in our DFT code, with starts and steps from PET-MAD, 3 runs (95 atoms): 667 to 2,247 s each on 8 vCPUs (Intel Xeon).", "a search for paths with PET-MAD, and its r²SCAN+rVV10 saddles in our DFT code, 2 runs (95 atoms): 820 to 1,618 s each on 16 vCPUs (AMD EPYC, Intel Xeon).", "r²SCAN+rVV10 single points in our DFT code, with a search for lower electronic states and Bader charges (95 atoms): 1,893 s on 8 vCPUs (Intel Xeon).", "the phases, bands and saddle relaxed again in r²SCAN, in our DFT code, with steps from PET-MAD (95 atoms): 1,789 s on 8 vCPUs (Intel Xeon).", "tighter r²SCAN relaxations of the phases in our DFT code (95 atoms): 619 s on 8 vCPUs (Intel Xeon).", "r²SCAN single points in our DFT code, with a search for lower electronic states (95 atoms): 517 s on 8 vCPUs (AMD EPYC).", "the phases, bands and saddle relaxed again in PBEsol, in our DFT code, with steps from PET-MAD (95 atoms): 949 s on 8 vCPUs (Intel Xeon).", "tighter PBEsol relaxations of the phases in our DFT code (95 atoms): 323 s on 8 vCPUs (Intel Xeon).", "PBEsol single points in our DFT code, with a search for lower electronic states (95 atoms): 103 s on 8 vCPUs (AMD EPYC).", "the phases, bands and saddle relaxed again in LDA, in our DFT code, with steps from PET-MAD (95 atoms): 766 s on 8 vCPUs (Intel Xeon).", "tighter LDA relaxations of the phases in our DFT code (95 atoms): 404 s on 8 vCPUs (Intel Xeon).", "LDA single points in our DFT code, with a search for lower electronic states (95 atoms): 78 s on 8 vCPUs (AMD EPYC).", "HSE06 single points in our DFT code, with a search for lower electronic states (95 atoms): 1,450 s on 16 vCPUs (AMD EPYC).", "r²SCAN+rVV10 single points in our DFT code, with a search for lower electronic states and Berry phases (95 atoms): 4,457 s on 8 vCPUs (Intel Xeon).", "r²SCAN single points in our DFT code, with a search for lower electronic states and Berry phases (95 atoms): 2,464 s on 8 vCPUs (Intel Xeon).", "PBEsol single points in our DFT code, with a search for lower electronic states and Berry phases (95 atoms): 404 s on 8 vCPUs (Intel Xeon).", "LDA single points in our DFT code, with a search for lower electronic states and Berry phases (95 atoms): 149 s on 8 vCPUs (Intel Xeon).", "HSE06 single points in our DFT code, with a search for lower electronic states (95 atoms): 13 s on one H100."]}